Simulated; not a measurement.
{"material": "amorphous SiO₂/largely crystalline HfO₂ with an oxide layer of 75% Mo and 25% Ta", "family": "dipole layers between amorphous silica and largely crystalline hafnia", "design": {"dopant": "Ta", "codopant": "Mo", "share": 75}, "added_cations_1e14_per_cm2": {"Mo": 5.44, "Ta": 1.81}, "method": "Learned potentials made this structure. NEP89 quenched the two films, and PET-MAD relaxed them, and then, with every mass set to 25 u, melted the middle of the stack at 5000 K, held it at 3200 K for 4.5 ps, cooled it to 1400 K in 9 ps and then to 100 K, and relaxed it. r²SCAN at 500 eV (PAW, Γ point, dipole correction) then relaxed it for up to 12 steps, towards 0.12 eV/Å. Atoms tagged 0 stayed where the potentials put them, and those tagged 2 moved as one body. The undoped stacks' and crystalline oxides' values were calculated beforehand in the DFT code, with the same PAW files. A threshold shift is the vacuum step of a blank, which is the same stack with a layer of HfO₂, less this stack's.", "check_against_measurements": "This method missed its check: for six elements, differences between mean shifts were 0.32 V off, where 0.25 was allowed and predicting no change gives 0.44. That supports a large change's direction, and not its size. The other quantities are unchecked. No measured shift was compared for Mo.", "limits": "There is no silicon channel, gate metal or fixed charge, and the layer was put at the interface by hand. The potentials have no explicit long-range electrostatics. PET-MAD's energies favour large dipoles more than r²SCAN's do, so it probably exaggerates differences between layers. The slab's free faces can set its gap. The melt's height is fixed by an assumed volume for each oxide, which the added thickness mostly repeats.", "note": "This is one small glass. Its step scatters from glass to glass by 0.6 to 1.2 V, depending on the layer, so only the mean of many is a prediction. A state's shares are as the DFT code divides it among the atoms, and another division would give other shares.", "zero_of_the_shifts": "The blank only adds HfO₂ to HfO₂, which should shift nothing, yet its vacuum step lies 0.26 ± 0.05 V from that of the stack with no layer, for an unknown cause. So the zero of these shifts is unsure by about that much, and those from the blank were mostly more negative than the measured ones.", "threshold_shift_of_all_cells_V": {"mean": -0.42, "standard_error": 0.08, "cells": 127, "mean_from_the_stack_with_no_layer": -0.156}, "r2SCAN": {"vacuum_step_hafnia_less_silica_eV": -1.014, "slab_gap_eV": 1.801, "highest_filled_state_shares": {"O": 0.96, "Si": 0.0, "Hf": 0.04, "Mo": 0.0, "Ta": 0.0}, "lowest_empty_state_shares": {"O": 0.37, "Si": 0.0, "Hf": 0.06, "Mo": 0.58, "Ta": 0.0}, "threshold_shift_V": -0.013, "largest_force_left_eV_per_angstrom": 0.587, "dopants": {"Mo": {"effective_coordination_number": 4.3, "oxygen_bond_angstrom": 1.811, "share_of_its_oxygens_on_Si": 0.15, "share_of_its_oxygens_on_Hf": 0.59}, "Ta": {"effective_coordination_number": 4.44, "oxygen_bond_angstrom": 1.894, "share_of_its_oxygens_on_Si": 0.11, "share_of_its_oxygens_on_Hf": 0.67}}, "Si_O_Si_bridges": 43, "oxygens_on_one_Si": 10, "O_O_bonds": 0}, "structure_from_the_learned_potentials": {"cell_angstrom": [10.5, 10.5, 30.0], "elements": "O Si O Si O O O O O O Si O Si O O O O Si O Si O O O Si O O Si O O O O Si Si Si O O Si O Si O O O O O O O Si Si Si O Si O Si Si O Si O O O O Si O Si Si O O O O O O Si O O Hf O O O O O O O Hf O O Hf O O Hf Hf Hf Hf O O O O O Hf O O O O O Hf O Hf Hf Hf O Hf O Hf Hf O O O Hf O Hf Hf O O O O Hf O O O O O O Hf O O Hf O O Hf O O Hf Hf O O O O O O Mo O O O Mo O Mo O Mo O Mo Ta O O O O O O O Mo O O Ta O O O O O", "tags": "1000110001011011010110111001100111110001110011100010011110000100000001001121121222111222111222112121122121211221121121122122122221122211211222111111111111111111111111111111111", "positions_angstrom": [[0.849, 3.918, 9.272], [8.499, 0.38, 6.297], [6.005, 5.307, 7.889], [9.253, 5.872, 6.832], [7.993, 2.117, 11.632], [6.914, 3.868, 9.899], [2.183, 1.842, 8.078], [8.112, 10.235, 7.74], [0.698, 2.908, 6.157], [6.204, 9.077, 9.362], [9.8, 2.844, 7.004], [9.97, 5.879, 10.343], [1.022, 2.315, 9.13], [5.594, 0.103, 7.27], [3.131, 3.646, 11.796], [9.41, 0.201, 10.915], [1.512, 9.627, 7.746], [6.746, 8.59, 10.835], [10.091, 1.973, 8.341], [9.355, 7.208, 9.659], [4.237, 3.977, 9.406], [7.318, 10.379, 5.285], [7.0, 1.015, 9.562], [3.603, 4.734, 10.674], [7.118, 9.964, 11.649], [7.854, 5.862, 6.0], [1.434, 7.113, 5.983], [1.266, 9.94, 11.52], [2.635, 8.428, 9.752], [1.994, 0.681, 5.717], [9.397, 4.352, 7.37], [1.328, 8.547, 10.725], [10.434, 0.089, 12.166], [0.755, 4.927, 10.52], [1.285, 7.489, 11.948], [5.75, 7.878, 11.887], [5.011, 2.874, 6.082], [5.503, 6.865, 5.782], [4.252, 7.87, 5.79], [8.032, 7.651, 10.487], [9.83, 7.784, 16.058], [1.439, 1.882, 10.631], [9.069, 6.907, 8.095], [4.816, 9.271, 5.074], [0.008, 8.329, 9.819], [4.782, 5.701, 11.149], [7.22, 3.528, 11.478], [2.5, 8.381, 8.138], [2.096, 2.129, 6.473], [8.59, 2.023, 6.274], [4.999, 6.572, 12.49], [5.71, 4.23, 5.501], [5.738, 3.947, 8.765], [1.982, 7.182, 13.362], [8.136, 4.469, 12.461], [7.867, 0.712, 10.911], [2.247, 5.596, 10.427], [1.685, 7.072, 7.602], [0.053, 6.23, 5.864], [9.991, 10.393, 5.991], [1.025, 9.971, 6.216], [5.809, 3.336, 12.22], [6.66, 10.376, 8.452], [6.28, 5.552, 6.288], [3.852, 8.416, 7.256], [5.303, 1.534, 5.2], [3.381, 3.003, 6.048], [5.571, 2.79, 7.626], [1.128, 8.597, 5.388], [0.25, 1.505, 12.887], [5.718, 0.02, 5.647], [2.946, 6.941, 5.297], [9.233, 5.565, 18.049], [4.166, 1.23, 17.86], [6.29, 9.258, 23.106], [6.284, 6.689, 19.912], [9.811, 1.07, 19.482], [6.287, 4.011, 23.108], [4.538, 7.741, 16.195], [8.04, 3.685, 24.919], [8.039, 8.937, 24.92], [4.537, 5.126, 23.401], [7.268, 9.072, 14.69], [7.307, 2.617, 20.674], [9.202, 2.252, 20.988], [9.788, 9.259, 23.103], [1.046, 1.243, 24.866], [8.038, 10.374, 23.393], [5.345, 5.898, 17.322], [9.972, 5.698, 20.373], [5.873, 3.838, 14.108], [9.791, 1.285, 22.912], [4.54, 1.243, 24.866], [2.786, 4.012, 23.108], [0.479, 4.256, 11.993], [3.778, 5.28, 15.922], [4.54, 10.373, 23.394], [3.341, 8.043, 20.515], [1.036, 3.683, 24.926], [0.408, 0.659, 16.913], [6.661, 4.55, 18.421], [6.289, 6.536, 22.917], [2.788, 7.789, 24.498], [9.054, 7.711, 20.159], [2.788, 2.536, 24.493], [9.767, 5.075, 13.506], [9.789, 2.539, 24.494], [10.007, 3.74, 20.093], [9.864, 9.575, 20.278], [1.034, 8.936, 24.92], [1.038, 5.124, 23.401], [7.29, 8.091, 19.033], [3.203, 10.261, 16.631], [2.791, 1.289, 22.906], [8.201, 0.068, 21.238], [2.931, 6.073, 20.403], [4.534, 3.683, 24.922], [6.163, 0.778, 20.674], [0.454, 6.373, 17.174], [9.792, 4.008, 23.107], [8.031, 1.246, 24.864], [5.144, 1.903, 19.366], [1.045, 6.496, 24.87], [1.037, 10.375, 23.393], [1.191, 8.936, 19.539], [2.793, 6.539, 22.914], [2.787, 9.264, 23.111], [9.788, 6.535, 22.916], [8.04, 6.495, 24.872], [1.21, 5.382, 21.307], [6.365, 4.785, 20.444], [6.287, 1.286, 22.908], [4.54, 8.933, 24.92], [6.289, 7.787, 24.498], [8.679, 2.573, 17.486], [2.95, 1.256, 12.958], [9.789, 7.791, 24.496], [4.475, 5.009, 21.211], [6.328, 9.765, 19.388], [6.286, 2.538, 24.491], [8.04, 5.125, 23.399], [4.539, 6.492, 24.876], [4.355, 10.423, 21.264], [3.91, 5.771, 18.668], [9.89, 9.613, 13.387], [6.681, 1.739, 14.383], [3.522, 6.811, 13.117], [9.348, 0.711, 17.524], [9.157, 4.59, 15.403], [6.804, 7.243, 17.331], [4.171, 3.125, 14.692], [2.737, 3.861, 15.713], [1.292, 4.698, 16.532], [2.601, 9.687, 20.501], [8.123, 5.172, 21.26], [1.881, 2.426, 12.464], [2.951, 0.264, 19.148], [3.098, 8.669, 15.914], [8.179, 4.3, 17.048], [6.533, 4.513, 16.009], [8.993, 9.536, 18.383], [2.177, 8.551, 14.309], [1.052, 6.284, 19.041], [1.956, 7.796, 16.918], [5.769, 5.765, 13.637], [8.354, 0.308, 16.122], [6.333, 0.194, 15.146], [4.847, 10.101, 14.55], [0.994, 6.16, 14.112], [9.008, 8.399, 14.517], [1.06, 10.434, 21.333], [3.08, 2.709, 17.078], [8.891, 6.889, 13.506], [5.793, 0.675, 16.805], [1.679, 3.364, 14.246]]}, "structure_after_r2SCAN": {"cell_angstrom": [10.5, 10.5, 30.0], "elements": "O Si O Si O O O O O O Si O Si O O O O Si O Si O O O Si O O Si O O O O Si Si Si O O Si O Si O O O O O O O Si Si Si O Si O Si Si O Si O O O O Si O Si Si O O O O O O Si O O Hf O O O O O O O Hf O O Hf O O Hf Hf Hf Hf O O O O O Hf O O O O O Hf O Hf Hf Hf O Hf O Hf Hf O O O Hf O Hf Hf O O O O Hf O O O O O O Hf O O Hf O O Hf O O Hf Hf O O O O O O Mo O O O Mo O Mo O Mo O Mo Ta O O O O O O O Mo O O Ta O O O O O", "tags": "1000110001011011010110111001100111110001110011100010011110000100000001001121121222111222111222112121122121211221121121122122122221122211211222111111111111111111111111111111111", "positions_angstrom": [[0.827, 3.938, 9.262], [8.499, 0.38, 6.297], [6.005, 5.307, 7.889], [9.253, 5.872, 6.832], [7.932, 2.136, 11.656], [6.903, 3.866, 9.899], [2.183, 1.842, 8.078], [8.112, 10.235, 7.74], [0.698, 2.908, 6.157], [6.188, 9.098, 9.345], [9.8, 2.844, 7.004], [9.956, 5.91, 10.352], [1.02, 2.329, 9.125], [5.594, 0.103, 7.27], [3.141, 3.719, 11.741], [9.466, 0.362, 10.812], [1.512, 9.627, 7.746], [6.741, 8.628, 10.807], [10.091, 1.973, 8.341], [9.321, 7.224, 9.651], [4.228, 3.988, 9.373], [7.318, 10.379, 5.285], [6.994, 1.042, 9.534], [3.597, 4.796, 10.606], [7.226, 9.977, 11.591], [7.854, 5.862, 6.0], [1.434, 7.113, 5.983], [1.278, 9.97, 11.452], [2.61, 8.42, 9.748], [1.994, 0.681, 5.717], [9.397, 4.352, 7.37], [1.286, 8.57, 10.681], [10.475, 0.196, 12.069], [0.759, 4.97, 10.491], [1.206, 7.49, 11.889], [5.649, 8.012, 11.814], [5.011, 2.874, 6.082], [5.503, 6.865, 5.782], [4.252, 7.87, 5.79], [7.981, 7.629, 10.461], [9.78, 7.965, 15.857], [1.423, 1.933, 10.626], [9.069, 6.907, 8.095], [4.816, 9.271, 5.074], [-0.05, 8.37, 9.799], [4.769, 5.798, 11.033], [7.193, 3.56, 11.485], [2.5, 8.381, 8.138], [2.096, 2.129, 6.473], [8.59, 2.023, 6.274], [4.966, 6.659, 12.386], [5.71, 4.23, 5.501], [5.738, 3.947, 8.765], [1.966, 7.264, 13.278], [8.14, 4.526, 12.413], [7.896, 0.767, 10.855], [2.239, 5.648, 10.338], [1.685, 7.072, 7.602], [0.053, 6.23, 5.864], [9.991, 10.393, 5.991], [1.025, 9.971, 6.216], [5.79, 3.437, 12.242], [6.66, 10.376, 8.452], [6.28, 5.552, 6.288], [3.852, 8.416, 7.256], [5.303, 1.534, 5.2], [3.381, 3.003, 6.048], [5.571, 2.79, 7.626], [1.128, 8.597, 5.388], [0.312, 1.567, 12.862], [5.718, 0.02, 5.647], [2.946, 6.941, 5.297], [9.209, 5.823, 17.76], [4.299, 1.168, 17.642], [6.397, 9.556, 22.682], [6.347, 6.772, 19.224], [10.03, 1.186, 19.108], [6.395, 4.31, 22.683], [4.424, 7.76, 15.9], [8.148, 3.983, 24.494], [8.147, 9.235, 24.494], [4.645, 5.424, 22.976], [7.12, 9.263, 14.417], [7.454, 2.803, 20.247], [9.373, 2.444, 20.521], [9.896, 9.558, 22.678], [1.154, 1.541, 24.441], [8.146, 10.672, 22.968], [5.541, 6.176, 17.12], [10.065, 5.944, 19.947], [5.856, 4.009, 14.113], [9.899, 1.583, 22.487], [4.648, 1.541, 24.441], [2.893, 4.311, 22.684], [0.523, 4.383, 12.005], [4.264, 5.083, 15.722], [4.647, 10.671, 22.969], [3.762, 8.244, 20.208], [1.144, 3.981, 24.501], [0.648, 0.736, 16.583], [6.747, 4.57, 18.103], [6.396, 6.834, 22.492], [2.896, 8.087, 24.073], [9.09, 7.893, 19.841], [2.895, 2.834, 24.068], [9.728, 5.275, 13.371], [9.896, 2.837, 24.069], [10.023, 3.97, 19.599], [10.033, 9.681, 20.032], [1.142, 9.234, 24.495], [1.146, 5.422, 22.976], [7.435, 8.321, 18.61], [3.366, 10.411, 16.179], [2.898, 1.588, 22.481], [8.341, 0.274, 20.838], [2.929, 6.381, 19.962], [4.642, 3.981, 24.497], [6.34, 1.0, 20.304], [0.424, 6.42, 16.651], [9.899, 4.306, 22.682], [8.139, 1.544, 24.438], [5.2, 2.057, 19.074], [1.152, 6.794, 24.445], [1.145, 10.674, 22.968], [1.334, 8.538, 20.022], [2.901, 6.837, 22.489], [2.894, 9.562, 22.686], [9.896, 6.833, 22.491], [8.148, 6.793, 24.447], [1.279, 5.572, 20.895], [6.438, 4.951, 20.104], [6.394, 1.584, 22.482], [4.647, 9.231, 24.494], [6.397, 8.085, 24.073], [8.861, 2.582, 17.11], [3.006, 1.235, 12.75], [9.896, 8.089, 24.07], [4.542, 5.317, 20.788], [6.416, 9.966, 19.016], [6.394, 2.836, 24.066], [8.148, 5.423, 22.974], [4.646, 6.791, 24.451], [4.495, 10.674, 20.896], [3.928, 6.123, 18.254], [9.865, 9.717, 13.246], [7.05, 2.191, 14.417], [3.47, 6.786, 13.027], [9.574, 0.792, 17.151], [9.533, 4.869, 15.36], [6.89, 7.627, 16.868], [4.328, 2.899, 14.653], [2.992, 3.784, 15.653], [1.683, 4.842, 16.32], [2.834, 9.761, 20.358], [8.175, 5.429, 20.853], [1.944, 2.474, 12.462], [3.04, 0.036, 18.78], [3.03, 8.769, 15.699], [8.319, 4.387, 16.882], [6.917, 4.82, 15.701], [9.21, 9.649, 18.101], [2.236, 8.723, 14.049], [1.05, 6.36, 18.545], [1.805, 8.047, 16.718], [5.81, 5.918, 13.504], [8.637, 0.236, 15.736], [6.502, 0.534, 14.825], [5.112, 10.768, 13.954], [1.0, 6.363, 14.2], [8.882, 8.611, 14.379], [1.24, 10.735, 20.857], [3.134, 2.663, 17.061], [8.856, 7.067, 13.369], [5.928, 0.726, 16.525], [1.88, 3.336, 14.183]]}, "run_times": ["melt and quench of 2 cells with the learned potential PET-MAD, 64 runs (175 atoms): 2,414 to 6,155 s each on 4 vCPUs (AMD EPYC, Intel Xeon).", "r²SCAN relaxation, 128 runs (175 atoms): 132 to 1,248 s each on 16 vCPUs (AMD EPYC, Intel Xeon).", "HSE06 single point, 4 runs (175 atoms): 655 to 1,782 s each on 16 vCPUs (AMD EPYC, Intel Xeon)."]}